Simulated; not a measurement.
{"formula": "Ca2CdSnBr8", "space_group": "P2/m", "property": "relaxed structure and formation energy", "method": {"name": "r²SCAN+rVV10", "program": "dft"}, "notes": ["A learned potential took the relaxation's first steps, and DFT finished it. No distortion of lower symmetry was looked for, except any that an order of spins or orbitals brings, so the crystal may be unstable against one.", "The values with spin–orbit coupling rest on a further run, with no atom moved. All the others leave it out.", "The hull is built from a list of measured and predicted phases of these elements, in the same method. Most of those were relaxed by a learned potential and then loosely by DFT, which in a few left the potential's cell as it was.", "A label such as Br1 counts that element's sites, in the structure's order.", "Our list of phases has no other structure of this formula, so none was compared.", "The gap of a halide in r²SCAN+rVV10 is typically 25 to 35% too narrow, by our tests."], "values": {"formation_energy_eV_per_atom": -1.583, "energy_above_hull_meV_per_atom": 37, "cohesive_energy_eV_per_atom": 3.34, "band_gap_eV": 2.9, "gap_is_direct": false, "least_direct_gap_eV": 3.35, "density_g_per_cm3": 4.14, "volume_Å3_per_atom": 31.8, "magnetic_order": "none", "formation_energy_with_spin_orbit_eV_per_atom": -1.576, "band_gap_with_spin_orbit_eV": 2.88, "least_direct_gap_with_spin_orbit_eV": 3.31, "dimensions_of_bonding": 3, "is_polar": false, "nearest_neighbours_Å": {"Cd–Br": 2.76, "Ca–Br": 2.88, "Sn–Br": 2.95}, "neighbours": {"Ca": "6 Br (4 at 2.88 and 2 at 2.90 Å) [CaBr₆ octahedron, angles 80 to 96°]", "Cd": "6 Br (4 at 2.76 and 2 at 2.83 Å) [CdBr₆ octahedron, angles 87 to 93°]", "Sn": "6 Br (2 at 2.95 and 4 at 2.97 Å) [SnBr₆ octahedron, angles 79 to 101°]", "Br1": "1 Cd at 2.83 Å and 2 Ca at 2.88 Å", "Br2": "2 Ca at 2.88 Å and 1 Sn at 2.95 Å", "Br3": "1 Cd at 2.76 Å, 1 Ca at 2.90 Å and 1 Sn at 2.97 Å"}, "lowest_mixture_of_other_formulas": [{"formula": "CaBr2", "space_group": "R-3m", "share_of_atoms": 0.5, "formation_energy_eV_per_atom": -2.298, "structure_is_from": "Alexandria"}, {"formula": "CdBr2", "space_group": "P6_3mc", "share_of_atoms": 0.25, "formation_energy_eV_per_atom": -1.048, "structure_is_from": "the Materials Project"}, {"formula": "SnBr2", "space_group": "Pnma", "share_of_atoms": 0.25, "formation_energy_eV_per_atom": -0.832, "structure_is_from": "the Materials Project"}], "energy_above_that_mixture_meV_per_atom": 37}, "structure": {"cell": {"a": 6.476, "b": 8.583, "c": 6.865, "beta": 90.07}, "sites": [["Ca", "2i", 0, 0.2436, 0], ["Cd", "1g", 0.5, 0, 0.5], ["Sn", "1h", 0.5, 0.5, 0.5], ["Br", "2m", 0.2523, 0, 0.8386], ["Br", "2n", 0.2412, 0.5, 0.854], ["Br", "4o", 0.2557, 0.2342, 0.3474]], "relaxed_in": "r²SCAN+rVV10", "before_relaxation": {"source": "a calculated one from the Alexandria database", "space_group": "P2/m", "cell": {"a": 6.64, "b": 8.751, "c": 6.971, "beta": 90.06}, "sites": [["Ca", "2i", 0, 0.2435, 0], ["Cd", "1g", 0.5, 0, 0.5], ["Sn", "1h", 0.5, 0.5, 0.5], ["Br", "2m", 0.2398, 0, 0.8336], ["Br", "2n", 0.2293, 0.5, 0.8458], ["Br", "4o", 0.2666, 0.2351, 0.3407]]}}, "notes_on_the_results": {"notes": ["Through its 6 Br, Ca shares edges with 2 Ca, and corners with 4 Cd and 4 Sn. Through its 6 Br, Cd shares edges with 2 Sn, and corners with 8 Ca. Through its 6 Br, Sn shares edges with 2 Cd, and corners with 8 Ca.", "The formation energy is relative to fcc Ca, hcp Cd, grey Sn and solid Br₂.", "The CaBr₂ in the mixture lies 7 meV per atom below a measured form, which is in space group Pnnm (COD 4031227).", "No moments survive from a start with parallel spins.", "The band gap is indirect, from the zone-boundary point k = (0.5, 0.5, 0) to the zone-boundary point k = (0.5, 0, −0.5). The least direct gap lies at a point near k = (0, 0, 0.33). Here k is in the reciprocal axes of the conventional cell."], "on_the_method": {"known_error": "On compounds with a large volume per atom in our tests, it missed measured formation enthalpies by 0.06 eV per atom and volumes by 1.7% on average. Its competing phases and elements may have used any of our builds. Put on one zero, their energies agreed within 0.13 meV per atom in nine of ten, but about one magnetic run in fifty ended in another state."}}, "run_times": {"relaxation_and_ground_state": ["The learned potential PET-MAD, first guess at the structure, which DFT may not use (12 atoms): 16 s on 4 vCPUs (AMD EPYC).", "r²SCAN+rVV10 single point, 2 runs (12 atoms): 13 s (3×3×3 k-mesh) and 27 s (24 k-points, spin-polarised) on 4 vCPUs (Intel Xeon).", "r²SCAN+rVV10 single point (12 atoms, 96 k-points): 11 s on 16 vCPUs (Intel Xeon).", "r²SCAN+rVV10 relaxation (12 atoms, 24 k-points, 6 steps): 12 s on 16 vCPUs (Intel Xeon).", "r²SCAN+rVV10 single point with band energies, 2 runs (12 atoms, 36 k-points): 13 s (bands at 69 k-points) and 15 s (bands at 37 k-points) on 16 vCPUs (Intel Xeon).", "r²SCAN+rVV10+SOC single point with band energies (12 atoms, 3×3×3 k-mesh, bands at 12 k-points): 11 s on 16 vCPUs (Intel Xeon).", "Together these used 20 vCPU-minutes."]}}